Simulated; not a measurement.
{"formula": "FePd2", "space_group": "P-3m1", "property": "electric field gradients and quadrupole couplings", "method": {"name": "r²SCAN", "program": "our DFT code", "known_error": "In our tests on 74 crystals, none a known magnet or with a U, 83 quadrupole couplings lay typically 10% from the measured ones, but small ones can be far off, and in four salts with nearly degenerate d orbitals Fe's Mössbauer splittings were mostly 1.6 to 3 times too large."}, "notes": ["The gradients are for atoms at rest. Vzz is the tensor's principal value of largest size. A coupling is the size of eQVzz/h, for the isotope's tabulated quadrupole moment Q (Stone, IAEA, INDC(NDS)-0833, 2021).", "The gradient at Pd is what is left of large parts that cancel. In our repeats of gradients over 0.3 × 10²¹ V/m² that passed our other checks, our DFT code's and VASP's sizes differed by over a quarter at 3 of 36 sites of Pd and 12 of 55 of Pt.", "The gradients are those of the magnetic state, whose order, uneven filling of the orbitals or slight distortion can give a site a gradient or an asymmetry that the structure's symmetry forbids. Where it makes a site's atoms differ, the largest is given. An NQR line leaves out the hyperfine field of that order, which would split it.", "The remaining notes are on the crystal's structure and ground state.", "r²SCAN puts the magnetic metals Cr, Fe and Co too low in energy beside many of their compounds, so one that has been made can seem unstable, most of all where that element is among its competing phases.", "r²SCAN can give a metal moments that are too large, or that the real one lacks, and can choose the wrong order."], "caution": "Some of these results are doubtful; see the notes after them.", "values": {"sites": {"Fe": {"Vzz_1e21_V_per_m2": -0.63, "asymmetry": 0.0}, "Pd": {"Vzz_1e21_V_per_m2": 5.73, "asymmetry": 0.0, "Vzz_axis": "along c", "isotope": "105Pd", "quadrupole_coupling_size_MHz": 91.4, "highest_NQR_line_MHz": 27.4}}}, "structure": {"cell": {"a": 2.747, "c": 6.517}, "sites": [["Fe", "1a", 0, 0, 0], ["Pd", "2d", "1/3", "2/3", 0.3187]], "relaxed_in": "r²SCAN", "starting_structure": "a calculated one from the Materials Project"}, "ground_state": {"method": "r²SCAN", "program": "our DFT code", "energy_above_hull_meV_per_atom": 51, "magnetic_order": "ferromagnetic"}, "notes_on_the_results": {"notes": ["By Löwdin's projections, Pd's d orbitals hold 9.35 electrons, and dxy + dx²−y² − (dxz + dyz)/2 − dz² is +0.04, with z along the axis of Vzz. These counts move charge from anions to cations, so they compare only between sites with like neighbours, and to about 0.03 electron. A positive imbalance makes Vzz more positive, but uneven p orbitals, which aren't counted, often outweigh it.", "At Fe, a coarser mesh of k-points may change the gradient by up to a quarter, or by 0.04 × 10²¹ V/m² where it is small.", "The remaining notes are on the crystal's structure and ground state.", "The crystal lies 51 meV per atom above another structure of this formula, one from Alexandria in space group I4/mmm."]}, "run_times": {"this_property": ["Our DFT code, r²SCAN single point with electric field gradients, 2 runs (3 atoms, spin-polarised): 31 s (9,000 k-points) and 87 s (24,696 k-points) on 16 vCPUs (AMD EPYC).", "Our DFT code, r²SCAN single point (3 atoms, 5,760 k-points, spin-polarised): 72 s on 4 vCPUs (Intel Xeon).", "Together these used 36 vCPU-minutes."]}}